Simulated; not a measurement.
{"formula": "NaTlPbCl6", "space_group": "P-31c", "property": "refractive index and optical absorption", "method": {"name": "r²SCAN+rVV10 by independent particles, moved to HSE06's gap, without excitons, local fields, phonons or spin–orbit coupling", "program": "dft", "known_error": "In our tests on 54 crystals with direct gaps over 1.2 eV, it missed the refractive index measured below the gap by 3% on average, while Abbe numbers were about a quarter too high, and absorption near the edge was often only half the measured."}, "notes": ["If p, d or f levels of Tl and Pb form a band edge, spin–orbit coupling mixes them, which can brighten a weak or forbidden transition, though not one that parity forbids.", "The onsets share the error of HSE06's gap. In our tests on 150 semiconductors to which it gave 1 to 4 eV, HSE06 missed the measured gap by 0.3 eV on average, and was up to about 1 eV too narrow in ionic ones.", "Coordinates of k are in the reciprocal axes of the conventional cell.", "The remaining notes are on the crystal's structure and ground state.", "The gap of a halide in r²SCAN+rVV10 is typically 25 to 35% too narrow, by our tests."], "structure": {"cell": {"a": 7.007, "c": 11.793}, "sites": [["Na", "2b", 0, 0, 0], ["Tl", "2c", "1/3", "2/3", 0.25], ["Pb", "2d", "2/3", "1/3", 0.25], ["Cl", "12i", 0.0313, 0.3596, 0.1229]], "relaxed_in": "r²SCAN+rVV10", "starting_structure": "a calculated one from the Alexandria database"}, "values": {"refractive_index_at_long_wavelengths": 1.93, "electronic_permittivity": 3.72, "refractive_index_at_589_nm": 2.0, "refractive_index_at_589_nm_by_polarisation": {"across c": 2.02, "along c": 1.98}, "birefringence_at_long_wavelengths": 0.038, "birefringence_at_589_nm": 0.038, "abbe_number": 14, "onset_of_direct_absorption_at_1_per_μm_eV": 3.15, "onset_above_band_gap_eV": 0.07, "onset_of_direct_absorption_at_10_per_μm_eV": 3.16, "direct_absorption_at_589_nm_per_μm": 0, "efficiency_of_an_ideal_solar_cell_0.5_μm_thick_by_direct_absorption_percent": 2.2}, "ground_state": {"method": "r²SCAN+rVV10", "program": "dft", "energy_above_hull_meV_per_atom": 32, "magnetic_order": "none"}, "notes_on_the_results": {"notes": ["Every transition is moved up by 0.70 eV, which makes the least direct gap 3.15 eV, as in HSE06. The band gap in HSE06 is 3.08 eV, and without phonons nothing is absorbed between the two.", "The transition across r²SCAN+rVV10's least direct gap, at a point near k = (0.28, 0, 0), is weak: its Kane energy 2|p|²/m is 0.38 eV, as a mean over polarisations (0.57 across c and 0.00 along c). The first transition at that point whose mean Kane energy is 1 eV or more lies 2.56 eV higher. But absorption is strong just above that gap, so the transition across the least direct gap doesn't describe the edge.", "Up to 10 eV, the mean ε₂, smoothed by 0.1 eV, has 5 peaks, of which the lowest in energy and the most prominent are 1.4 at 3.2 eV, 7.9 at 6.2 eV, 4.6 at 7.3 eV and 4.0 at 9.7 eV.", "Sunlight (AM1.5G) offers 1.5 mA/cm² above the band gap of 3.08 eV, of which a film 500 nm thick on a mirror, with no reflection at its front, absorbs 0.8 by direct transitions. With only the radiative loss of a perfect absorber with that gap, a film's efficiency would be 2.2%."]}, "run_times": {"this_property": ["HSE06 single point with band energies (18 atoms, 32 k-points, bands at 3 k-points): 28 s on 16 vCPUs (Intel Xeon).", "r²SCAN+rVV10 single point with independent-particle optics (18 atoms, 48 k-points, 168 bands, k·p interpolation between the k-points): 74 s on 4 vCPUs (Intel Xeon).", "r²SCAN+rVV10 single point with independent-particle optics (18 atoms, 48 k-points, 1 k-point for the optics, 33 empty bands): 26 s on 4 vCPUs (Intel Xeon).", "Together these used 14 vCPU-minutes."]}}